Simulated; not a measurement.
{"formula": "Tl2IrBr2Cl4", "space_group": "C2/m", "property": "magnetic ground state among collinear orders", "method": {"name": "r²SCAN+rVV10", "program": "Our DFT code, and our DFT code for spin–orbit coupling, in r²SCAN's locally collinear form", "known_error": "On oxides and halides that come out as metals without a U in our tests, it told rightly whether a magnet has a net moment or is an antiferromagnet in 25 of 44, and gave moments to 32 of 38 that have no magnetic order. Its competing phases and elements may have used any of our builds. Put on one zero, their energies agreed within 0.13 meV per atom in nine of ten, but about one magnetic run in fifty ended in another state."}, "notes": ["The moments are spins alone, and a site's is that within a sphere whose radius is about 0.4 of its atom's shortest bond. That holds only a third to three quarters of a 4d or 5d ion's spin.", "The values with spin–orbit coupling rest on a further run, with no atom moved and the spins started along c. All the others leave it out.", "Without a U, r²SCAN+rVV10 can turn an insulating oxide or halide with moments into a metal.", "The magnetic orders were compared without spin–orbit coupling, which is strong on Ir, and can change which is lowest.", "r²SCAN+rVV10 can give a metal moments that are too large, or that the real one lacks, and can choose the wrong order."], "caution": "Some of these results are doubtful; see the notes after them.", "structure": {"cell": {"a": 12.088, "b": 6.88, "c": 6.902, "beta": 125.02}, "sites": [["Tl", "4i", 0.2486, 0, 0.7612], ["Ir", "2a", 0, 0, 0], ["Br", "4i", 0.2481, 0, 0.2712], ["Cl", "8j", 0.0105, 0.2384, 0.7728]], "relaxed_in": "r²SCAN+rVV10", "starting_structure": "a calculated one from the Alexandria database"}, "values": {"magnetic_order": "ferromagnetic", "kind_of_order_is_decided_in_this_method": true, "net_moment_μB_per_formula_unit": 1.0, "magnetisation_T": 0.05, "site_moments_μB": {"Ir": 0.45, "Br": 0.05, "Cl": 0.05}, "spin_polarisation_at_fermi_level_percent": -98, "whole_band_gap_of_the_insulating_spin_eV": 1.89, "with_spin_orbit": {"sizes_of_spin_moments_μB": {"Ir": 0.03}, "net_spin_moment_μB_per_formula_unit": 0.06}, "without_it_on_the_same_k_points": {"sizes_of_spin_moments_μB": {"Ir": 0.46}, "net_spin_moment_μB_per_formula_unit": 1.0}, "list_of_orders": [{"order": "parallel spins", "energy_meV_per_magnetic_atom": 0}, {"order": "spins opposed in none of the Ir–Ir pairs at 6.88 Å, half at 6.90 Å and half at 6.94 Å", "energy_meV_per_magnetic_atom": 14.2}, {"order": "spins opposed in none of the Ir–Ir pairs at 6.88 Å, all at 6.90 Å and all at 6.94 Å", "energy_meV_per_magnetic_atom": 21}, {"order": "spins opposed in all of the Ir–Ir pairs at 6.88 Å, none at 6.90 Å and half at 6.94 Å", "energy_meV_per_magnetic_atom": 22}]}, "ground_state": {"method": "r²SCAN+rVV10", "program": "Our DFT code, and our DFT code for spin–orbit coupling, in r²SCAN's locally collinear form", "energy_above_hull_meV_per_atom": 4}, "repeats": [{"of": "relaxation and ground state", "report": ["VASP relaxed Tl₂IrBr₂Cl₄ again in r²SCAN+rVV10, from our DFT code's structure but with its own starting spins, with VASP's own PAW files and energies of the elements. Our DFT code's values are in brackets.", "It has space group C2/m, with a = 12.122 Å (12.088 Å), b = 6.875 Å (6.880 Å), c = 6.892 Å (6.902 Å), β = 124.89° (125.02°), and no atom shifted by more than 0.015 Å within the cell.", "Formation energy: −0.888 eV per atom (−0.886).", "Volume: 26.17 Å³ per atom (26.12).", "Gap: 0.00 eV (0.00).", "Net moment: 1.00 μB per formula unit (1.00).", "Largest site moment: 0.46 μB (0.45).", "Magnetism: undecided, since the lowest states are too close to rank with confidence. One has opposed spins and no net moment, and the results here are for another, which is ferromagnetic, with a net moment of 1.00 μB per formula unit (μ₀M = 0.049 T). The moments within atomic spheres, whose radii are about 0.4 of each atom's shortest bond and so grow with it, are Ir 0.46, Br 0.05, Cl 0.05 μB.", "This is the lowest state found from eight collinear starts. On the structure relaxed from parallel spins, rougher runs with fewer k-points give the states these energies in meV per Ir, by the share of Ir–Ir pairs that are opposed: parallel, 0; none at 6.87 Å, half at 6.89 Å and half at 6.95 Å, +11.9; all at 6.87 Å, none at 6.89 Å and half at 6.95 Å, +21; none at 6.87 Å, all at 6.89 Å and all at 6.95 Å, +22. With each relaxed and with the full k-points, the best other state (all at 6.87 Å, none at 6.89 Å and half at 6.95 Å) lies 4.3 meV per Ir higher. The list leaves out further states, from +23 up.", "The best other state, which lay at +21 meV per Ir in the rougher runs, has relaxed into a structure that differs from this one by a strain of up to 3.2% and shifts of up to 0.37 Å. A start with parallel spins that is relaxed from there reaches no clearly lower form."], "run_times": {"this_calculation": ["VASP, r²SCAN+rVV10 single point, 2 runs (9 atoms, light settings): 3.2 min (3×3×3 k-mesh, spin-polarised) and 6.2 min (108 k-points) on 4 vCPUs (AMD EPYC).", "VASP, r²SCAN+rVV10 single point, 11 runs (spin-polarised, light settings): from 2.8 min (18 atoms, 12 k-points) to 26 min (36 atoms, 30 k-points) on 16 vCPUs, summing to 98 min.", "The learned potential PET-OMat, finite-difference Hessian to precondition DFT's relaxation, 8 runs: from 7 s to 13 s (both of those: 9 atoms) on 4 vCPUs, summing to 78 s.", "VASP, r²SCAN+rVV10 relaxation (9 atoms, 108 k-points, spin-polarised, 4 steps): 17 min on 16 vCPUs (AMD EPYC).", "VASP, r²SCAN+rVV10 relaxation, 7 runs (spin-polarised): from 15 min (9 atoms, 240 k-points, 3 steps) to 3.0 h (18 atoms, 60 k-points, 18 steps) on 32 vCPUs, summing to 7.6 h.", "VASP, r²SCAN+rVV10 single point with band energies (9 atoms, 240 k-points, bands at 203 k-points, spin-polarised): 14 min on 16 vCPUs (AMD EPYC).", "Together these used 277 vCPU-hours."]}}], "notes_on_the_results": {"notes": ["By their coarse meshes of k-points, the list's energies can be several meV off.", "The polarisation is averaged over about 0.1 eV, and is negative since it favours the minority spin.", "This is the lowest state found from eight collinear starts. The list's distances and energies, per Ir, are from rougher runs with fewer k-points, on the structure relaxed from parallel spins. With the two compared states relaxed and with the full k-points, the best other state of short period (spins opposed in none of the pairs at 6.88 Å, all at 6.90 Å and all at 6.94 Å) lies 21 meV per Ir higher. An order that turns over less often, as with two layers up and two down, or unevenly, as with one spin in four, lies closer to parallel spins, at +11.7 meV per Ir with the full k-points, but isn't counted as the best other state. The list leaves out further states, from +24 up.", "It is a half-metal, with its gap in the majority spin.", "Its states at the Fermi level have no value with spin–orbit coupling, since the ground state and the further runs with it and without it don't all have the same net moment, which may or may not be the coupling's doing.", "The run with the coupling was started afresh, and also from larger moments. The starts ended within 0.1 meV per atom of each other, and the first is given. The spins' common axis was held where it started, and another may be lower in energy.", "With spin–orbit coupling, Ir's spin density can point many ways within each atom, and r²SCAN has no unique form for that. The run with it takes the locally collinear form, which follows the spin's direction at each point. The gap and Ir's spin can depend strongly on that choice, and on the code. The projected form, which is our DFT code's default and takes only the spin along one axis, tends to give narrower gaps, and the multicollinear form wider ones. None is known to be the most accurate.", "The integral of the spin density's size, whatever its direction, is 0.64 μB per formula unit with the coupling and 1.06 without it."]}}